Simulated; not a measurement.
{"material": "amorphous Sb₄₉Ge₁₉Te₃₂", "nominal_atomic_percent": {"Ge": 19.0, "Sb": 49.0, "Te": 32.0}, "how_its_cells_were_made": "A learned potential (a NEP) cooled 6 melts of about 100 atoms (starting temperature 1200 K) at 0.7 to 2.1 K/ps, under 0.3 GPa, and another, PET-MAD, annealed them. VASP, in r²SCAN+rVV10 without spin, then relaxed each glass's atoms and volume at 0 K. The melts were cooled under a load, which was chosen to bring six trial glasses near their measured densities. So fast a quench leaves more disorder than a real glass has, and the composition may really crystallise or unmix.", "cell": "Number 3 of 6. One cell's values scatter about the glass's.", "atoms_in_the_cell": {"Ge": 19, "Sb": 48, "Te": 31}, "structure": {"method": "A learned potential's quench, last relaxed in r²SCAN+rVV10 by our DFT code.", "cubic_cell_side_angstrom": 14.731, "positions_angstrom": {"Ge": [[13.99, 11.3, 7.57], [7.49, 13.65, 0.21], [2.21, 0.66, 10.6], [0.07, 4.14, 9.3], [3.31, 5.85, 11.26], [14.48, 0.47, 10.39], [7.5, 12.19, 11.65], [2.92, 1.26, 12.97], [12.13, 12.32, 9.25], [2.86, 13.42, 9.25], [2.12, 7.26, 8.14], [0.06, 12.09, 0.35], [9.23, 14.06, 11.17], [4.06, 5.78, 7.71], [10.07, 13.32, 5.33], [13.7, 11.65, 12.95], [3.55, 4.69, 5.6], [12.63, 8.83, 10.6], [13.13, 13.38, 11.28]], "Sb": [[4.88, 12.99, 6.04], [7.13, 10.58, 4.66], [10.2, 6.79, 8.45], [5.86, 2.61, 1.1], [0.58, 7.52, 5.94], [12.07, 9.27, 3.78], [2.63, 2.19, 5.83], [13.46, 5.77, 13.64], [7.02, 5.27, 11.18], [10.17, 5.91, 1.39], [5.17, 0.89, 4.84], [3.92, 10.75, 14.0], [11.27, 3.97, 14.28], [11.25, 14.4, 12.89], [14.39, 12.89, 3.94], [6.52, 6.55, 6.91], [2.04, 6.02, 3.92], [3.3, 9.61, 8.62], [5.54, 7.33, 14.38], [9.3, 3.55, 10.84], [8.83, 1.52, 3.19], [2.49, 13.19, 0.19], [9.94, 7.84, 5.26], [6.11, 4.35, 4.95], [14.43, 1.29, 14.73], [12.99, 3.12, 1.74], [2.18, 2.55, 8.74], [12.0, 2.2, 7.87], [5.85, 6.66, 2.39], [8.2, 8.44, 2.97], [10.28, 10.24, 1.73], [12.26, 11.63, 5.37], [7.93, 5.86, 13.83], [5.1, 2.98, 13.07], [2.89, 12.14, 2.85], [9.24, 8.1, 12.44], [3.45, 5.23, 13.88], [1.59, 0.95, 2.22], [4.5, 4.01, 9.61], [5.5, 13.69, 8.8], [0.57, 10.43, 2.45], [9.06, 4.42, 3.6], [0.89, 6.43, 10.35], [13.01, 2.69, 10.65], [11.1, 11.59, 13.6], [3.61, 8.32, 3.08], [14.53, 9.18, 12.48], [7.85, 7.73, 9.88]], "Te": [[3.2, 3.21, 2.01], [4.41, 8.22, 11.01], [5.1, 8.72, 5.8], [9.03, 10.15, 6.72], [11.73, 5.37, 3.82], [12.54, 8.4, 14.37], [7.63, 10.29, 13.51], [1.48, 10.2, 5.89], [9.01, 12.48, 2.96], [11.62, 6.39, 10.91], [10.63, 10.62, 10.83], [11.31, 0.85, 4.31], [14.7, 5.35, 1.4], [8.85, 1.43, 0.36], [2.12, 13.59, 6.71], [6.52, 11.18, 9.45], [12.97, 13.6, 1.56], [1.03, 3.2, 12.98], [1.67, 11.31, 10.29], [13.13, 8.76, 8.07], [7.56, 1.37, 11.16], [10.14, 14.02, 8.73], [9.36, 4.11, 8.05], [0.17, 2.23, 4.38], [5.65, 13.63, 12.77], [5.46, 14.6, 1.72], [6.47, 2.28, 6.93], [13.56, 4.48, 7.03], [2.25, 8.59, 0.35], [14.08, 0.09, 7.8], [5.32, 11.03, 1.72]]}}, "density": {"method": "The volume that VASP's r²SCAN+rVV10 gave after the learned potential's quench.", "known_error": "It was about 4% under the measured density in 32 chalcogenide glasses and films.", "g_per_cm3": 5.81}, "thermal_conductivity": {"method": "Calculated by the harmonic theory of Allen and Feldman, in r²SCAN+rVV10 without spin, by our plane-wave PAW DFT code. That relaxed the cell's atoms again at its volume, to 0.003 eV/Å, and found its force constants by perturbation theory, at 300 eV and Γ. They were interpolated to 4×4×4 wavevectors. The long-ranged forces of the Born charges are left out in this cell, where the filled and empty levels at that k-point, which may be a defect's, lie within 0.5 eV, and the levels there are smeared by 0.05 eV. A mode's diffusivity sums its couplings to the others by the heat flux, and we gave that sum's delta function a Gaussian's standard deviation of 0.31 meV, which is four spacings of the lower half of the modes. The modes have Bose–Einstein statistics, and the structure is frozen at every temperature. Anharmonicity, the long free paths of sound waves, any electrons' heat and a film's interfaces are left out.", "known_error": "It usually reads low, and it failed its check on changes. For about 35 chalcogenide glasses and films at room temperature, it gave a median of about 0.75 of the measured value, and 0.6 to 1.15 for eight in ten. Most bulk selenides read about 0.7, as did Ge₂Sb₂Te₅, the best-measured film, while one laboratory's films and two Te-rich glasses mostly read high. It followed the changes among bulk Ge–Ga–Se glasses, but among like tellurides it did worse than assuming none. Other temperatures are unchecked, and many such glasses soften or crystallise below 600 K.", "at_300_k_w_per_m_k": 0.145, "along_x_y_and_z_at_300_k_w_per_m_k": [0.144, 0.154, 0.136], "by_temperature_w_per_m_k": {"100 K": 0.136, "150 K": 0.141, "200 K": 0.143, "250 K": 0.144, "300 K": 0.145, "400 K": 0.145, "500 K": 0.145, "600 K": 0.145}}, "notes_on_the_results": {"remarks": ["1 of the 6 melts showed Bragg peaks at first, and ended amorphous only when cooled again, faster."]}, "run_times": ["r²SCAN+rVV10 relaxation, perturbation theory and Allen–Feldman sums in our DFT code (98 atoms): 863 s on 16 vCPUs (AMD EPYC)."]}